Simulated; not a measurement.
{"formula": "La3Ir2Ga3", "space_group": "Cmcm", "property": "Mössbauer parameters", "of": {"nucleus": "193Ir"}, "method": {"name": "r²SCAN", "program": "dft", "known_error": "These runs use's own PAW data, which differ from the ground state's."}, "notes": ["Spin–orbit coupling is left out, which can move the gradients at and beside Ir. In our tests it moved some heavy elements' by next to nothing, and Bi's in Bi₂Se₃ by over half.", "Where the asymmetry is near 1, the signs and Vzz's axis say little."], "structure": {"cell": {"a": 4.251, "b": 11.056, "c": 15.682}, "sites": [["La", "4c", 0, 0.1616, 0.25], ["La", "8f", 0, 0.4396, 0.1055], ["Ir", "8f", 0, 0.2752, 0.6126], ["Ga", "4c", 0, 0.8646, 0.25], ["Ga", "8f", 0, 0.1623, 0.0343]], "relaxed_in": "r²SCAN", "starting_structure": "a calculated one from the Alexandria database"}, "values": {"sites": {"Ir": {"isomer_shift_mm_per_s": 1.19, "quadrupole_splitting_mm_per_s": 3.16, "Vzz_1e21_V_per_m2": 18.1, "asymmetry": 0.93, "Vzz_axis": "at 87° to its shortest bond (to Ga)"}}}, "ground_state": {"method": "r²SCAN", "program": "dft", "energy_above_hull_meV_per_atom": 35, "magnetic_order": "none"}, "notes_on_the_results": {"notes": ["The parameters are for atoms at rest. Velocities are for the γ ray of 73 keV. The splitting has the sign of eQVzz, for the ground level's tabulated quadrupole moment Q of +751 mb (Stone, IAEA, INDC(NDS)-0833, 2021).", "By Löwdin's projections in the DFT code, Ir's d orbitals hold 8.10 electrons, and dxy + dx²−y² − (dxz + dyz)/2 − dz² is −0.05, with z along the axis of Vzz. These counts move charge from anions to cations, so they compare only between sites with like neighbours, and to about 0.03 electron. A positive imbalance makes Vzz more positive, but uneven p orbitals, which aren't counted, often outweigh it.", "The isomer shift is against Ir metal, from the density at the nucleus by a straight line that is fitted to the measured shifts of 7 sites. So few sites make the known error itself unsure, and five of them are complex ions, which we calculated in salts of our own choice."]}, "run_times": {"this_property": ["r²SCAN single point with electric field gradients (16 atoms, 576 k-points): 3.3 min on 4 vCPUs (Intel Xeon).", "r²SCAN single point with electric field gradients on a coarser k-mesh as a check (16 atoms, 288 k-points): 83 s on 4 vCPUs (Intel Xeon).", "r²SCAN single point (16 atoms, 288 k-points): 29 s on 16 vCPUs (AMD EPYC).", "Together these used 27 vCPU-minutes."]}}